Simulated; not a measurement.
{"formula": "K3NaTh2O6", "space_group": "C2/c", "property": "point defect", "of": {"defect": "Ba on K's site", "site": ["K", "8f", 0.2326, 0.0776, 0.4998]}, "method": {"name": "HSE06 supercell at one k-point, with the atoms held where r²SCAN left them after a search in PBEsol, and corrected for its size", "program": "VASP 6.6.1, with our DFT code for the band gap and the permittivities, and pydefect 0.10.1 for the correction"}, "notes": ["Only the nearest neighbours are listed, so longer bonds may be left out.", "The remaining notes are on the crystal's structure and ground state.", "The gap in r²SCAN is typically 20 to 30% too narrow, by our tests.", "With spin–orbit coupling a gap in r²SCAN is usually too narrow, so it needn't be nearer the real one than the gap without."], "caution": "Some of these results are doubtful; see the notes after them.", "values": {"host_band_gap_eV": 5.26, "stable_charges": [1, 0], "further_charges_may_be_stable": true, "transition_levels": [{"charges": "+1/0", "above_valence_band_eV": null, "below_conduction_band_eV": null}]}, "structure": {"cell": {"a": 6.292, "b": 10.904, "c": 12.613, "beta": 99.54}, "sites": [["K", "4c", 0.25, 0.25, 0], ["K", "8f", 0.2326, 0.0776, 0.4998], ["Na", "4e", 0, 0.9164, 0.25], ["Th", "4e", 0, 0.2506, 0.25], ["Th", "4e", 0, 0.5833, 0.25], ["O", "8f", 0.0991, 0.4166, 0.1517], ["O", "8f", 0.151, 0.2671, 0.6521], ["O", "8f", 0.1503, 0.0995, 0.1527]], "relaxed_in": "r²SCAN", "starting_structure": "a measured one from the Crystallography Open Database"}, "ground_state": {"method": "r²SCAN", "program": "our DFT code", "energy_above_hull_meV_per_atom": 3, "magnetic_order": "none"}, "notes_on_the_results": {"notes": ["Charges from +1 to −1 were calculated, in a supercell of 72 atoms whose images lie 10.9 Å apart. There, at one mean-value k-point, away from Γ, VASP relaxed 14 defect structures with PBEsol, and then, with r²SCAN, the best at each charge that the defect held. A relaxation stops, often at its first step in the second functional, once it is predicted to gain under 4 meV more in the first or 8 meV in the second, and that gain is counted. One that runs out of steps may have up to 50 meV left. The size correction (after Kumagai and Oba) uses a static permittivity of 8.9 to 14.8 by axis. Of two sites it is on the one that is lowest at a charge of +1, by 0.06 eV in PBEsol. Its other charges were started only there, and on another site its levels may differ.", "VASP then ran HSE06 on four of the defect's structures and on the perfect cell, with the atoms held. Those are the states that were stable in r²SCAN or might become so, and the hybrid hasn't tested any other charge. The valence-band top is the perfect cell's highest level, moved by r²SCAN's step from its k-point to the true top, and the gap of 5.3 eV is HSE06's by our DFT code. These values leave out spin–orbit coupling, which narrows the ground state's gap by 0.22 eV.", "As the Fermi level rises through the gap, the defect's charge goes from +1 to 0. (+1/0) isn't settled: at a charge of 0, the study in r²SCAN, with self-interaction taken out, traps its electron, and the hybrid binds it less than that study does, and by under 0.6 eV if at all, on a structure from that study. It isn't known whether the defect can turn negative.", "Counting from the valence-band top, the study from r²SCAN's energies, in the same gap, has (+1/0) at 4.66 eV. That study's energy at a charge of 0 isn't plain r²SCAN's, whose self-interaction tends to spread a carrier. The trapped electron's energy is taken from its orbital, as calculated in the same structure without that carrier. Not all of that study's levels are settled.", "At a charge of +1, it has 6 O at 2.67 to 2.84 Å, where K had 6 O at 2.74 to 2.92 Å.", "With self-interaction taken out, the study in r²SCAN traps an electron 0.61 eV from the conduction-band bottom, at a charge of 0. Methods can differ by half an eV or more on such a carrier, even on one structure.", "These further numbers aren't settled. A state at a charge of 0 isn't counted, since a carrier is bound less than in r²SCAN with its self-interaction taken out. If it is counted, then by HSE06's own states, at +1, 0 and −1, (+1/0) lies 0.07 eV below the conduction-band bottom.", "No starting structure put a second electron into the first one's distortion, so a state with two may lie lower than any here, which would deepen its level or add one.", "HSE06 often makes so wide a gap too narrow, by a few tenths of an eV or, in the widest, by over 2 eV, so levels may lie further from one edge or both than is given, and one just inside the true gap may be missed."], "on_the_method": {"known_error": "Twenty donors' levels were 0.13 eV from measured ones on average, but the eight deeper than 0.1 eV were 0.3 off and the worst 1.2."}}, "run_times": {"this_property": ["Our DFT code, r²SCAN single point (24 atoms, 30 k-points): 11 s on 4 vCPUs (AMD EPYC).", "Our DFT code, HSE06 single point with band energies (24 atoms, 12 k-points, bands at 1 k-point): 1.8 min on 16 vCPUs (Intel Xeon).", "Our DFT code, r²SCAN single point with band energies (24 atoms, 50 k-points, bands at 4 k-points): 15 s on 16 vCPUs (Intel Xeon).", "Our DFT code, r²SCAN DFPT Γ-point phonons, permittivity and Born charges with their ground state (24 atoms, 30 k-points, further k-points of its own for the field's response): 64 s on 16 vCPUs (AMD EPYC).", "pydefect, finite-size charge corrections, 23 runs: 2 to 4 s each on 4 vCPUs (AMD EPYC), summing to 62 s.", "Its runs, timed or not, include those on the perfect crystal, and the semilocal search for the defect's structures."]}}